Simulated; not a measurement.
{"material": "amorphous SiO₂/largely crystalline HfO₂ with an oxide layer of 75% Nd and 25% Sr", "family": "dipole layers between amorphous silica and largely crystalline hafnia", "design": {"dopant": "Nd", "codopant": "Sr", "share": 25}, "added_cations_1e14_per_cm2": {"Nd": 5.44, "Sr": 1.81}, "method": "Learned potentials made this structure. NEP89 quenched the two films, and PET-MAD relaxed them, and then, with every mass set to 25 u, melted the middle of the stack at 5000 K, held it at 3200 K for 4.5 ps, cooled it to 1400 K in 9 ps and then to 100 K, and relaxed it. r²SCAN in our DFT code at 500 eV (PAW, Γ point, dipole correction) then relaxed it for up to 12 steps, towards 0.12 eV/Å. Atoms tagged 0 stayed where the potentials put them, and those tagged 2 moved as one body. The undoped stacks' and crystalline oxides' values were calculated beforehand in our DFT code, with the same PAW files. A threshold shift is the vacuum step of a blank, which is the same stack with a layer of HfO₂, less this stack's. The learned potential is poor for open 4f shells, so it melted La in place of Nd, and only the DFT relaxation tells the two apart. There Nd is trivalent, with its 4f electrons held in the core, so their levels are left out of the gap.", "check_against_measurements": "This method missed its check: for six elements, differences between mean shifts were 0.32 V off, where 0.25 was allowed and predicting no change gives 0.44. That supports a large change's direction, and not its size. The other quantities are unchecked. No measured shift was compared for Nd. Measured with Sr alone, in other stacks: the most negative of five caps of unknown dose (Kirsch et al., Applied Physics Letters, 2008), whose shifts were 0.25 to 0.6 V in size (Sivasubramani et al., VLSI Symposium 2007).", "limits": "There is no silicon channel, gate metal or fixed charge, and the layer was put at the interface by hand. The potentials have no explicit long-range electrostatics. PET-MAD's energies favour large dipoles more than r²SCAN's do, so it probably exaggerates differences between layers. The slab's free faces can set its gap. The melt's height is fixed by an assumed volume for each oxide, which the added thickness mostly repeats.", "note": "This is one small glass. Its step scatters from glass to glass by 0.6 to 1.2 V, depending on the layer, so only the mean of many is a prediction. A state's shares are as our DFT code divides it among the atoms, and another division would give other shares.", "caution": "Some of these results are doubtful; see the notes after them.", "zero_of_the_shifts": "The blank only adds HfO₂ to HfO₂, which should shift nothing, yet its vacuum step lies 0.26 ± 0.05 V from that of the stack with no layer, for an unknown cause. So the zero of these shifts is unsure by about that much, and those from the blank were mostly more negative than the measured ones.", "threshold_shift_of_all_cells_V": {"mean": -0.916, "standard_error": 0.079, "cells": 127, "mean_from_the_stack_with_no_layer": -0.652}, "r2SCAN": {"vacuum_step_hafnia_less_silica_eV": 0.089, "slab_gap_eV": 3.641, "highest_filled_state_shares": {"Si": 0.0, "O": 0.96, "Hf": 0.04, "Nd": 0.0, "Sr": 0.0}, "lowest_empty_state_shares": {"Si": 0.1, "O": 0.59, "Hf": 0.06, "Nd": 0.09, "Sr": 0.16}, "threshold_shift_V": -1.598, "largest_force_left_eV_per_angstrom": 0.087, "dopants": {"Nd": {"effective_coordination_number": 5.52, "oxygen_bond_angstrom": 2.398, "share_of_its_oxygens_on_Si": 0.31, "share_of_its_oxygens_on_Hf": 0.83}, "Sr": {"effective_coordination_number": 4.36, "oxygen_bond_angstrom": 2.502, "share_of_its_oxygens_on_Si": 1.0, "share_of_its_oxygens_on_Hf": 0.3}}, "Si_O_Si_bridges": 41, "oxygens_on_one_Si": 14, "O_O_bonds": 0}, "structure_from_the_learned_potentials": {"cell_angstrom": [10.5, 10.5, 30.0], "elements": "Si O O O O O O Si O Si O O Si O Si Si O O O O O O O Si O Si Si Si O Si O O Si O Si O O O Si Si O O O O O O Si Si O O O O O O Si Si O O O O O Si Si O O O O Si O Si O Si O Hf Hf O Hf Hf Hf O O Hf Hf O O Hf Hf O Hf O O O O O O O Hf O Hf Hf O O O Hf O O O O O O Hf O O Hf O O O Hf O O O Hf O O O Hf O Hf O O O O O O O Hf Hf O Hf Hf O O O O O O Nd O O O O O O Nd Nd Nd O O Nd O Sr Sr Nd", "tags": "0001010101010001011001101010100111000001011010011110001100101100101111101222212122212212112121222111122122112211111112222221122111212121122121111111111111111111111", "positions_angstrom": [[4.192, 7.309, 6.55], [10.113, 2.678, 7.226], [5.676, 0.878, 5.428], [0.018, 9.722, 11.699], [7.445, 2.252, 6.934], [9.258, 9.473, 13.87], [2.158, 2.069, 6.705], [5.864, 6.863, 14.228], [2.629, 6.923, 6.323], [2.612, 0.404, 11.927], [1.363, 6.406, 8.651], [6.458, 8.263, 14.809], [7.486, 5.762, 8.884], [6.693, 7.176, 8.771], [5.198, 10.013, 6.247], [7.952, 0.348, 9.987], [8.448, 8.192, 6.684], [7.306, 5.225, 10.47], [1.582, 4.142, 15.784], [10.499, 6.681, 6.283], [5.989, 3.708, 5.56], [3.595, 3.128, 10.572], [0.765, 7.804, 13.445], [3.377, 1.341, 7.5], [0.654, 8.978, 15.79], [1.363, 6.176, 7.023], [1.008, 8.502, 11.975], [5.959, 2.256, 6.31], [10.189, 1.486, 13.221], [1.162, 3.162, 7.386], [6.44, 9.789, 7.268], [6.226, 0.685, 16.849], [1.194, 5.939, 10.242], [0.9, 7.415, 10.854], [8.837, 1.728, 7.531], [5.156, 6.067, 6.191], [8.263, 9.516, 9.087], [6.666, 4.734, 7.93], [5.213, 7.354, 9.388], [2.386, 4.691, 17.156], [4.788, 8.552, 5.644], [4.25, 7.252, 14.13], [4.932, 6.139, 10.361], [4.737, 2.256, 7.41], [8.495, 0.536, 11.51], [1.644, 3.34, 8.942], [6.424, 5.077, 6.336], [9.585, 0.099, 12.726], [2.427, 3.722, 18.455], [2.612, 3.718, 13.07], [2.677, 0.802, 13.474], [8.926, 6.031, 8.201], [8.643, 1.626, 9.138], [3.774, 10.405, 6.916], [3.426, 4.211, 11.754], [5.992, 5.587, 11.469], [4.245, 7.67, 8.148], [7.83, 5.786, 5.836], [5.128, 8.71, 10.281], [1.404, 4.589, 6.7], [2.448, 9.267, 11.965], [10.19, 8.343, 14.655], [8.938, 6.659, 6.69], [8.978, 0.225, 6.918], [6.014, 9.907, 12.465], [2.813, 1.052, 8.998], [2.557, 5.486, 11.166], [2.424, 2.285, 9.915], [1.616, 1.49, 11.112], [5.406, 10.124, 11.016], [6.44, 6.54, 12.687], [8.029, 9.513, 7.476], [6.033, 9.33, 18.928], [9.549, 1.552, 24.145], [4.301, 9.386, 23.044], [0.802, 7.947, 24.569], [6.05, 1.55, 24.146], [2.046, 2.292, 14.75], [9.549, 6.802, 24.144], [4.31, 9.544, 20.88], [2.551, 8.269, 22.752], [7.799, 9.388, 23.047], [2.551, 6.798, 24.141], [4.764, 1.823, 20.631], [0.797, 5.506, 24.511], [0.8, 4.135, 23.043], [2.381, 10.089, 20.121], [7.795, 5.508, 24.518], [2.799, 2.707, 20.167], [1.634, 9.507, 18.352], [7.801, 2.701, 24.571], [7.512, 7.416, 20.207], [6.05, 3.021, 22.756], [0.749, 9.103, 20.9], [7.801, 7.95, 24.572], [4.3, 7.947, 24.57], [7.799, 4.138, 23.046], [6.084, 5.384, 19.296], [7.828, 1.743, 17.419], [5.874, 3.429, 20.058], [7.171, 1.709, 19.45], [2.55, 3.018, 22.75], [4.298, 2.698, 24.57], [4.371, 1.285, 17.174], [7.795, 0.259, 24.52], [9.538, 0.299, 22.56], [7.746, 4.01, 20.86], [9.539, 4.284, 18.77], [0.803, 2.697, 24.569], [2.546, 0.294, 22.559], [8.291, 5.61, 19.63], [6.19, 5.627, 15.205], [3.449, 7.436, 19.458], [5.963, 5.073, 17.131], [4.104, 4.203, 20.841], [5.436, 7.198, 17.563], [3.905, 9.962, 16.377], [0.801, 9.385, 23.043], [9.549, 8.273, 22.756], [6.045, 0.298, 22.56], [0.797, 0.256, 24.513], [4.3, 4.136, 23.043], [2.547, 5.544, 22.558], [1.132, 1.298, 16.103], [7.643, 3.577, 16.657], [6.05, 6.799, 24.145], [6.044, 5.547, 22.558], [6.053, 0.183, 20.431], [1.071, 3.906, 20.892], [9.41, 7.093, 15.273], [4.301, 0.256, 24.515], [9.33, 9.136, 18.398], [6.051, 8.272, 22.756], [5.354, 3.192, 18.064], [9.538, 5.548, 22.559], [9.31, 8.592, 20.245], [0.086, 10.469, 17.185], [9.55, 3.023, 22.756], [2.55, 1.549, 24.143], [5.492, 7.477, 19.528], [4.3, 5.505, 24.514], [7.871, 6.126, 17.638], [7.837, 9.84, 20.976], [3.3, 1.048, 18.841], [4.996, 4.49, 12.165], [3.834, 5.26, 16.704], [9.723, 2.381, 20.323], [1.372, 1.296, 20.439], [3.776, 2.286, 15.596], [4.054, 0.524, 11.228], [9.989, 6.714, 19.964], [8.717, 0.205, 16.361], [0.07, 4.897, 10.599], [2.994, 7.978, 17.187], [4.621, 9.688, 14.184], [7.422, 8.704, 16.896], [1.47, 5.996, 17.571], [6.359, 0.543, 10.05], [9.578, 5.026, 16.606], [9.728, 1.526, 18.24], [9.826, 2.86, 11.22], [2.328, 5.898, 14.078], [1.681, 6.049, 20.214]]}, "structure_after_r2SCAN": {"cell_angstrom": [10.5, 10.5, 30.0], "elements": "Si O O O O O O Si O Si O O Si O Si Si O O O O O O O Si O Si Si Si O Si O O Si O Si O O O Si Si O O O O O O Si Si O O O O O O Si Si O O O O O Si Si O O O O Si O Si O Si O Hf Hf O Hf Hf Hf O O Hf Hf O O Hf Hf O Hf O O O O O O O Hf O Hf Hf O O O Hf O O O O O O Hf O O Hf O O O Hf O O O Hf O O O Hf O Hf O O O O O O O Hf Hf O Hf Hf O O O O O O Nd O O O O O O Nd Nd Nd O O Nd O Sr Sr Nd", "tags": "0001010101010001011001101010100111000001011010011110001100101100101111101222212122212212112121222111122122112211111112222221122111212121122121111111111111111111111", "positions_angstrom": [[4.192, 7.309, 6.55], [10.113, 2.678, 7.226], [5.676, 0.878, 5.428], [0.024, 9.789, 11.64], [7.445, 2.252, 6.934], [9.213, 9.529, 13.764], [2.158, 2.069, 6.705], [5.711, 7.095, 14.087], [2.629, 6.923, 6.323], [2.634, 0.377, 11.901], [1.363, 6.406, 8.651], [6.465, 8.344, 14.8], [7.486, 5.762, 8.884], [6.693, 7.176, 8.771], [5.198, 10.013, 6.247], [7.94, 0.353, 9.98], [8.448, 8.192, 6.684], [7.282, 5.209, 10.478], [1.118, 4.197, 15.566], [10.499, 6.681, 6.283], [5.989, 3.708, 5.56], [3.594, 3.155, 10.527], [0.796, 7.921, 13.417], [3.377, 1.341, 7.5], [0.322, 8.95, 15.788], [1.363, 6.176, 7.023], [0.999, 8.547, 11.91], [5.959, 2.256, 6.31], [10.214, 1.564, 13.162], [1.162, 3.162, 7.386], [6.44, 9.789, 7.268], [5.754, 0.873, 16.289], [1.144, 5.958, 10.229], [0.762, 7.406, 10.852], [8.837, 1.728, 7.531], [5.156, 6.067, 6.191], [8.263, 9.516, 9.087], [6.666, 4.734, 7.93], [5.213, 7.354, 9.388], [1.931, 4.831, 16.887], [4.788, 8.552, 5.644], [4.176, 7.668, 13.966], [4.906, 6.093, 10.281], [4.737, 2.256, 7.41], [8.488, 0.61, 11.491], [1.644, 3.34, 8.942], [6.424, 5.077, 6.336], [9.598, 0.154, 12.66], [2.009, 3.989, 18.272], [2.47, 3.75, 12.955], [2.639, 0.741, 13.458], [8.926, 6.031, 8.201], [8.643, 1.626, 9.138], [3.774, 10.405, 6.916], [3.356, 4.234, 11.695], [5.934, 5.613, 11.448], [4.245, 7.67, 8.148], [7.83, 5.786, 5.836], [5.141, 8.702, 10.28], [1.404, 4.589, 6.7], [2.436, 9.264, 11.753], [10.058, 8.315, 14.516], [8.938, 6.659, 6.69], [8.978, 0.225, 6.918], [6.048, 9.949, 12.451], [2.813, 1.052, 8.998], [2.52, 5.529, 11.097], [2.408, 2.28, 9.924], [1.633, 1.49, 11.12], [5.406, 10.121, 11.026], [6.347, 6.67, 12.584], [8.029, 9.513, 7.476], [5.522, 9.556, 18.616], [9.086, 1.784, 23.874], [3.838, 9.618, 22.773], [0.339, 8.179, 24.297], [5.587, 1.783, 23.874], [1.64, 2.29, 14.493], [9.086, 7.034, 23.873], [3.864, 9.716, 20.61], [2.088, 8.501, 22.48], [7.336, 9.621, 22.776], [2.087, 7.03, 23.87], [4.325, 2.03, 20.398], [0.334, 5.738, 24.24], [0.337, 4.367, 22.771], [1.926, 10.322, 19.919], [7.332, 5.74, 24.246], [2.34, 2.906, 19.976], [1.221, 9.722, 18.167], [7.338, 2.933, 24.3], [7.076, 7.654, 19.691], [5.587, 3.253, 22.485], [0.301, 9.33, 20.662], [7.338, 8.182, 24.301], [3.836, 8.179, 24.299], [7.335, 4.37, 22.774], [5.641, 5.575, 19.038], [7.376, 1.823, 17.118], [5.432, 3.622, 19.792], [6.687, 1.85, 19.134], [2.087, 3.251, 22.479], [3.835, 2.93, 24.299], [3.923, 1.43, 16.976], [7.332, 0.491, 24.249], [9.075, 0.531, 22.289], [7.318, 4.189, 20.56], [9.19, 4.5, 18.544], [0.339, 2.929, 24.298], [2.082, 0.526, 22.288], [7.878, 5.79, 19.333], [5.779, 5.739, 14.965], [2.96, 7.567, 19.161], [5.506, 5.258, 16.88], [3.663, 4.416, 20.566], [4.999, 7.35, 17.302], [3.424, 10.138, 16.226], [0.337, 9.617, 22.772], [9.086, 8.505, 22.485], [5.582, 0.53, 22.289], [0.334, 0.488, 24.242], [3.837, 4.368, 22.772], [2.083, 5.776, 22.287], [0.722, 1.336, 15.866], [7.375, 3.623, 16.324], [5.587, 7.031, 23.873], [5.581, 5.78, 22.287], [5.593, 0.37, 20.169], [0.6, 4.094, 20.638], [9.304, 6.973, 14.913], [3.837, 0.488, 24.244], [9.006, 9.266, 18.247], [5.588, 8.504, 22.485], [4.978, 3.379, 17.778], [9.074, 5.78, 22.288], [8.9, 8.752, 20.093], [-0.353, 10.605, 17.008], [9.086, 3.255, 22.485], [2.087, 1.781, 23.872], [4.976, 7.662, 19.251], [3.836, 5.737, 24.243], [7.481, 6.238, 17.323], [7.357, 9.986, 20.706], [2.831, 1.286, 18.647], [4.911, 4.555, 12.171], [3.372, 5.406, 16.378], [9.3, 2.646, 20.032], [0.868, 1.516, 20.193], [3.304, 2.473, 15.484], [4.081, 0.553, 11.222], [9.556, 6.88, 19.785], [8.263, 0.196, 16.191], [0.022, 4.893, 10.526], [2.433, 8.228, 16.956], [4.867, 10.041, 14.372], [7.122, 8.683, 16.984], [1.018, 6.15, 17.266], [6.352, 0.535, 10.027], [9.224, 5.083, 16.324], [9.261, 1.687, 17.974], [9.517, 3.039, 11.247], [2.465, 5.969, 14.024], [1.216, 6.141, 19.825]]}, "notes_on_the_results": {"known_limit": "Where our DFT code holds a lanthanide's 4f shell in the core, it uses pslibrary's PAW files with an added f projector. That projector was set by agreement with VASP, so a repeat in VASP isn't wholly independent. "}, "run_times": ["melt and quench of 2 cells with the learned potential PET-MAD, 64 runs (163 atoms): 2,033 to 6,012 s each on 4 vCPUs (AMD EPYC, Intel Xeon).", "r²SCAN relaxation in our DFT code, 127 runs (163 atoms): 137 to 803 s each on 16 vCPUs (AMD EPYC, Intel Xeon).", "HSE06 single point in our DFT code, 4 runs (163 atoms): 498 to 912 s each on 16 vCPUs (AMD EPYC, Intel Xeon)."]}